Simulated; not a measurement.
{"formula": "Ba2U(SH)S4", "space_group": "Cmc2_1", "property": "magnetic ordering temperature, exchange couplings and magnons", "method": {"name": "r²SCAN+rVV10 fit to collinear orders' energies, with a classical Monte Carlo", "program": "The DFT code and UppASD 6.0.2", "known_error": "Our tests had too few crystals with such spins to give its error."}, "notes": ["These values belong to the calculated collinear order, which may well not be the real one, and another order would have others.", "The couplings are from the energies of collinear orders, with the relaxed crystal held. 10 runs were made, in cells of up to 36 atoms. The k-meshes have 12 to 24 points.", "The Curie–Weiss temperature is much rougher than an ordering temperature, and can have the wrong sign where couplings compete.", "With the same couplings, quantum spins S would have mean-field and Curie–Weiss temperatures (S + 1)/S times as large as these classical ones.", "The remaining notes are on the crystal's structure and ground state.", "A partly filled 5f shell has several states in r²SCAN, and a calculation can end in one that is up to 0.1 eV per atom above the lowest, with another gap and another ranking of the magnetic orders.", "The ground state's moments on uranium are the spins alone, without the orbital moments that spin–orbit coupling brings. The real moments on uranium, and their order, may be quite different, or they may vanish.", "r²SCAN puts the filled 5f levels of uranium too high and the empty ones too low, so the real gap may be much wider than r²SCAN's.", "With spin–orbit coupling a gap in r²SCAN+rVV10 is usually too narrow, so it needn't be nearer the real one than the gap without.", "r²SCAN+rVV10 can choose the wrong magnetic order, or give one to a crystal that really has none."], "caution": "Some of these results are doubtful; see the notes after them.", "structure": {"cell": {"a": 4.201, "b": 17.515, "c": 12.417}, "sites": [["Ba", "4a", 0, 0.1138, 0], ["Ba", "4a", 0, 0.1266, 0.3643], ["U", "4a", 0, 0.1913, 0.6731], ["H", "4a", 0, 0.473, 0.3072], ["S", "4a", 0, 0.0532, 0.6477], ["S", "4a", 0, 0.2957, 0.0346], ["S", "4a", 0, 0.3084, 0.3128], ["S", "4a", 0, 0.34, 0.6798], ["S", "4a", 0, 0.4986, 0.9087]], "relaxed_in": "r²SCAN+rVV10", "starting_structure": "a calculated one from the Alexandria database"}, "values": {"neel_temperature_K": null}, "ground_state": {"method": "r²SCAN+rVV10", "program": "dft", "energy_above_hull_meV_per_atom": 10, "magnetic_order": "antiferromagnetic"}, "notes_on_the_results": {"notes": ["Those differ slightly, which adds to the error of any difference between the runs, and can by itself fail a check.", "The fit is too poor for any of the figures below to be given as a value. Such a misfit comes from couplings of more than two spins, from orbitals that are filled differently in different orders, or from longer couplings than could be fitted.", "They are fitted to E = −Σ J e·e over pairs of unit vectors, so a positive J favours parallel spins. There are 3 couplings, out to 9.0 Å, which take in those of longer bonds. Of the couplings, 2 are too small to tell from none, and taken as none. The fit has no separate term for one bond within that reach, at 8.40 Å, so its coupling is either missing or taken in by others. The model lacks a coupling between spins two steps apart along a row of neighbours, at 8.4 Å, which no order in a merely doubled cell can show. The fit misses the energies by 29 meV per spin, where those energies span 120 meV per spin. The spins are U 1.0 μB, by the orders' net moments. Spin–orbit coupling is left out, and the functional describes the f moments of U badly, so what follows may be far from the truth.", "The chief couplings in meV, each with the first atom's number of such neighbours and how their spins lie: U–U +10.9 (4 at 9.01 Å, half opposed).", "All of one atom's couplings add up to: U 0.00 meV. In such a sum each counts as positive where it favours this order. In the model, parallel spins lie 22 meV per spin below this order, with the structure held.", "Cooled in UppASD, the model ends in a spiral or canted state, 22 meV per spin below this order. In that state the U–U pairs at 9.01 Å that are opposed in this order have a mean cosine of +1.00. The gain is under twice what the fit misses its own energies by, so it doesn't show which state is really lower.", "In a classical Monte Carlo (UppASD) the cooled state orders at 72 K, against 168 K in mean field. That state isn't the collinear order that was calculated. In one direction its order has next to no stiffness, since its layers or chains are hardly coupled or since couplings cancel, and a lone layer or chain of such spins never quite orders. So the Monte Carlo's figure is only an estimate: the temperature at which the order spreads across the finite sample that was simulated, or across one of its layers. Whether and where the real crystal orders would depend on its anisotropy and on quantum fluctuations, which are left out. The Curie–Weiss temperature is +168 K for these classical spins."]}, "run_times": {"this_property": ["r²SCAN+rVV10 single point, 3 runs (36 atoms, 12 k-points, spin-polarised): 26 to 34 s each on 16 vCPUs (Intel Xeon), summing to 90 s.", "r²SCAN+rVV10 single point, 6 runs (spin-polarised): from 82 s (18 atoms, 24 k-points) to 2.8 min (36 atoms, 24 k-points) on 16 vCPUs (Intel Xeon), summing to 12 min.", "r²SCAN+rVV10 single point (18 atoms, 24 k-points, spin-polarised): 3.5 min on 4 vCPUs (Intel Xeon).", "UppASD, classical Heisenberg Monte Carlo temperature scan with the model's ground state (4 spins and 8 couplings per cell, supercells of some thousands of spins): 2.0 min on 16 vCPUs (AMD EPYC).", "Together these used 4.3 vCPU-hours."]}}